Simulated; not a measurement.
{"formula": "Rb4Mg3H10", "space_group": "Cmce", "property": "electronic permittivity and Born charges", "method": {"name": "HSE06 perturbation theory, with the ions held, on the structure from r²SCAN", "program": "dft", "known_error": "In our tests of HSE06 on 19 crystals without moments, the electronic permittivity was typically 2% from the measured one, and at worst 35% too low."}, "notes": ["The indices and the reflectance, at normal incidence, hold well below the gap and above the vibrations, and the polarisability is by Clausius and Mossotti's relation. A single permittivity is a mean over directions, and the single index and the reflectance follow from the mean electronic permittivity. The principal indices are listed lowest first, and the birefringence is their spread.", "Tensors have x along a and y in the plane of a and b, and a Born tensor is that of the atom at its site's listed position, with a row for each direction of the field. An element's sites are numbered in the structure's order.", "The structure's stability wasn't tested in HSE06.", "The remaining notes are on the crystal's structure and ground state.", "The gap in r²SCAN is typically 20 to 30% too narrow, by our tests."], "values": {"electronic_permittivity": 2.97, "refractive_index": 1.72, "principal_refractive_indices": [1.714, 1.723, 1.731], "birefringence": 0.017, "reflectance_below_the_gap": 0.07, "electronic_polarisability_Å3_per_formula_unit": 26.8, "electronic_permittivity_tensor": [[2.97, 0, 0], [0, 2.94, 0], [0, 0, 3.0]], "born_charges_e": [{"site": "Rb1", "mean": 1.07, "tensor": [[1.15, 0, 0], [0, 1.01, 0.06], [0, 0.08, 1.04]]}, {"site": "Rb2", "mean": 1.13, "tensor": [[1.09, 0, 0], [0, 1.19, 0.17], [0, 0.15, 1.11]]}, {"site": "Mg1", "mean": 1.47, "tensor": [[1.33, 0, 0], [0, 1.45, -0.25], [0, -0.27, 1.63]]}, {"site": "Mg2", "mean": 1.68, "tensor": [[1.68, 0, 0], [0, 1.56, -0.13], [0, -0.15, 1.78]]}, {"site": "H1", "mean": -0.94, "tensor": [[-1.11, 0, 0.26], [0, -0.71, 0], [0.26, 0, -1.01]]}, {"site": "H2", "mean": -0.92, "tensor": [[-0.78, 0, 0], [0, -0.96, 0], [0, 0.06, -1.02]]}, {"site": "H3", "mean": -0.94, "tensor": [[-0.88, 0, 0], [0, -1.08, 0.02], [0, 0.04, -0.87]]}, {"site": "H4", "mean": -0.9, "tensor": [[-0.92, -0.07, -0.05], [-0.06, -0.87, 0.09], [-0.07, 0.11, -0.93]]}]}, "structure": {"cell": {"a": 6.004, "b": 14.091, "c": 13.393}, "sites": [["Rb", "8f", 0, 0.04, 0.3611], ["Rb", "8f", 0, 0.243, 0.1042], ["Mg", "4a", 0, 0, 0], ["Mg", "8f", 0, 0.1239, 0.844], ["H", "8e", 0.25, 0.3856, 0.25], ["H", "8f", 0, 0.0252, 0.1447], ["H", "8f", 0, 0.2426, 0.3554], ["H", "16g", 0.2135, 0.0988, 0.9616]], "relaxed_in": "r²SCAN", "starting_structure": "a calculated one from the Materials Project"}, "ground_state": {"method": "r²SCAN", "program": "dft", "energy_above_hull_meV_per_atom": 0, "magnetic_order": "none"}, "run_times": {"this_property": ["HSE06 single point (34 atoms, 6 k-points): 20 s on 16 vCPUs (Intel Xeon).", "HSE06 DFPT permittivity and Born charges with their ground state (34 atoms, 6 k-points, further k-points of its own for the field's response): 2.3 min on 16 vCPUs (Intel Xeon).", "Together these used 42 vCPU-minutes."]}}